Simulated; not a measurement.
{"formula": "Na5PaTe5", "space_group": "C2/m", "property": "relaxed structure and formation energy", "method": {"name": "r²SCAN+rVV10", "program": "dft", "known_error": "On compounds of Pa to Cm in our tests, with or without rVV10, it missed over 50 measured formation enthalpies by 0.07 to 0.08 eV per atom and 147 volumes by 2.2% on average. Its competing phases and elements may have used any of our builds. Put on one zero, their energies agreed within 0.13 meV per atom in nine of ten, but about one magnetic run in fifty ended in another state."}, "notes": ["A learned potential took the relaxation's first steps, and DFT finished it. No distortion of lower symmetry was looked for, except any that an order of spins or orbitals brings, so the crystal may be unstable against one.", "The values with spin–orbit coupling rest on a further run, with no atom moved. All the others leave it out. With Pa to Cm we haven't tested the coupling's effect on the formation energy against measurement, and it can differ much between functionals and between programs.", "The hull is built from a list of measured and predicted phases of these elements, in the same method. Most of those were relaxed by a learned potential and then loosely by DFT, which in a few left the potential's cell as it was.", "In our tests the cohesive energies of Th to Cm missed by up to 1 eV per atom.", "A label such as Na1 counts that element's sites, in the structure's order.", "The formation energy is relative to bcc Na, tetragonal Pa and trigonal Te.", "Our list of phases has no other structure of this formula, so none was compared.", "Few compounds of Pa have been made, so a missing competing phase is likelier than usual.", "Protactinium has no stable isotope, so this crystal is radioactive.", "Without spin–orbit coupling, a narrow gap in r²SCAN+rVV10 of a compound of Sb, Te, Hg or Tl can be too wide as well as too narrow.", "With spin–orbit coupling a gap in r²SCAN+rVV10 is usually too narrow, so it needn't be nearer the real one than the gap without."], "values": {"formation_energy_eV_per_atom": -1.067, "energy_above_hull_meV_per_atom": 48, "cohesive_energy_eV_per_atom": 3.34, "band_gap_eV": 1.17, "gap_is_direct": false, "least_direct_gap_eV": 1.19, "density_g_per_cm3": 4.33, "volume_Å3_per_atom": 34.27, "magnetic_order": "none", "formation_energy_with_spin_orbit_eV_per_atom": -1.072, "band_gap_with_spin_orbit_eV": 0.93, "least_direct_gap_with_spin_orbit_eV": 0.93, "dimensions_of_bonding": 3, "is_polar": false, "nearest_neighbours_Å": {"Pa–Te": 2.99, "Na–Te": 3.02}, "neighbours": {"Na1": "4 Te (2 at 3.02 and 2 at 3.18 Å) [NaTe₄ square, angles 85 to 95°]", "Na2 and Na3": "5 Te at 3.09 to 3.33 Å [NaTe₅ square pyramid]", "Pa": "6 Te (2 at 2.99, 2 at 3.01 and 2 at 3.06 Å) [PaTe₆ octahedron]", "Te1": "2 Pa at 3.06 Å and 4 Na (2 at 3.31 and 2 at 3.33 Å)", "Te2 and Te3": "1 Pa at 2.99 to 3.01 Å and 5 Na at 3.02 to 3.25 Å"}, "lowest_mixture_of_other_formulas": [{"formula": "Na3PaTe4", "space_group": "P2/c", "share_of_atoms": 0.727, "formation_energy_eV_per_atom": -1.119, "structure_is_from": "Alexandria"}, {"formula": "Na2Te", "space_group": "Fm-3m", "share_of_atoms": 0.273, "formation_energy_eV_per_atom": -1.104, "structure_is_from": "the Materials Project"}], "energy_above_that_mixture_meV_per_atom": 48}, "structure": {"cell": {"a": 14.705, "b": 6.123, "c": 8.819, "beta": 108.28}, "sites": [["Na", "2a", 0, 0, 0], ["Na", "4i", 0.3093, 0, 0.1738], ["Na", "4i", 0.3167, 0, 0.6417], ["Pa", "2c", 0, 0, 0.5], ["Te", "2d", 0, 0.5, 0.5], ["Te", "4i", 0.146, 0, 0.3289], ["Te", "4i", 0.1553, 0, 0.8176]], "relaxed_in": "r²SCAN+rVV10", "before_relaxation": {"source": "a calculated one from the Alexandria database", "space_group": "C2/m", "cell": {"a": 15.024, "b": 6.148, "c": 8.93, "beta": 108.16}, "sites": [["Na", "2a", 0, 0, 0], ["Na", "4i", 0.3064, 0, 0.1752], ["Na", "4i", 0.3136, 0, 0.6374], ["Pa", "2c", 0, 0, 0.5], ["Te", "2d", 0, 0.5, 0.5], ["Te", "4i", 0.1432, 0, 0.3281], ["Te", "4i", 0.1532, 0, 0.8144]]}}, "notes_on_the_results": {"notes": ["Through its 4 Te, Na1 shares edges with 2 Na and 2 Pa, and corners with 12 Na (Na–Te–Na 97 to 179°). Through its 5 Te, Na2 shares edges with 6 Na and 2 Pa, and corners with 7 Na (Na–Te–Na 94 to 180°) and 2 Pa. Through its 5 Te, Na3 shares edges with 5 Na and 3 Pa, and corners with 9 Na (Na–Te–Na 94 to 180°). Through its 6 Te, Pa shares edges with 12 Na, and corners with 4 Na and 2 Pa (Pa–Te–Pa 180°).", "No moments survive from a start with parallel spins.", "The band gap is indirect, from a point near k = (0.75, 0, 0.03) to the zone-boundary point k = (0.5, 0.5, 0). The least direct gap lies at the zone-boundary point k = (0.5, 0.5, 0). Here k is in the reciprocal axes of the conventional cell."]}, "run_times": {"relaxation_and_ground_state": ["The learned potential PET-MAD, first guess at the structure, which DFT may not use (11 atoms): 8 s on 4 vCPUs (AMD EPYC).", "r²SCAN+rVV10 single point, 2 runs (11 atoms): 8 s (16 k-points) and 17 s (30 k-points, spin-polarised) on 4 vCPUs (Intel Xeon).", "r²SCAN+rVV10 single point (11 atoms, 120 k-points): 9 s on 16 vCPUs (Intel Xeon).", "r²SCAN+rVV10 relaxation (11 atoms, 30 k-points, 5 steps): 18 s on 16 vCPUs (Intel Xeon).", "r²SCAN+rVV10 single point with band energies, 2 runs (11 atoms, 30 k-points): 10 s (bands at 48 k-points) and 11 s (bands at 74 k-points) on 16 vCPUs (Intel Xeon).", "r²SCAN+rVV10+SOC single point with band energies, 2 runs (11 atoms, 16 k-points): 9 s (bands at 12 k-points) and 17 s (with a search for the band edges over many further k-points) on 16 vCPUs (Intel Xeon).", "Together these used 22 vCPU-minutes."]}}